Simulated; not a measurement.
{"material": "amorphous SiO₂/largely crystalline HfO₂ with an oxide layer of 75% Sr and 25% Ba", "family": "dipole layers between amorphous silica and largely crystalline hafnia", "design": {"dopant": "Ba", "codopant": "Sr", "share": 75}, "added_cations_1e14_per_cm2": {"Ba": 1.81, "Sr": 5.44}, "method": "Learned potentials made this structure. NEP89 quenched the two films, and PET-MAD relaxed them, and then, with every mass set to 25 u, melted the middle of the stack at 5000 K, held it at 3200 K for 4.5 ps, cooled it to 1400 K in 9 ps and then to 100 K, and relaxed it. r²SCAN at 500 eV (PAW, Γ point, dipole correction) then relaxed it for up to 12 steps, towards 0.12 eV/Å. Atoms tagged 0 stayed where the potentials put them, and those tagged 2 moved as one body. The undoped stacks' and crystalline oxides' values were calculated beforehand in the DFT code, with the same PAW files. A threshold shift is the vacuum step of a blank, which is the same stack with a layer of HfO₂, less this stack's.", "check_against_measurements": "This method missed its check: for six elements, differences between mean shifts were 0.32 V off, where 0.25 was allowed and predicting no change gives 0.44. That supports a large change's direction, and not its size. The other quantities are unchecked. No measured shift was compared for Ba. Measured with Sr alone, in other stacks: the most negative of five caps of unknown dose (Kirsch et al., Applied Physics Letters, 2008), whose shifts were 0.25 to 0.6 V in size (Sivasubramani et al., VLSI Symposium 2007).", "limits": "There is no silicon channel, gate metal or fixed charge, and the layer was put at the interface by hand. The potentials have no explicit long-range electrostatics. PET-MAD's energies favour large dipoles more than r²SCAN's do, so it probably exaggerates differences between layers. The slab's free faces can set its gap. The melt's height is fixed by an assumed volume for each oxide, which the added thickness mostly repeats.", "note": "This is one small glass. Its step scatters from glass to glass by 0.6 to 1.2 V, depending on the layer, so only the mean of many is a prediction. A state's shares are as the DFT code divides it among the atoms, and another division would give other shares.", "zero_of_the_shifts": "The blank only adds HfO₂ to HfO₂, which should shift nothing, yet its vacuum step lies 0.26 ± 0.05 V from that of the stack with no layer, for an unknown cause. So the zero of these shifts is unsure by about that much, and those from the blank were mostly more negative than the measured ones.", "threshold_shift_of_all_cells_V": {"mean": -1.08, "standard_error": 0.088, "cells": 127, "mean_from_the_stack_with_no_layer": -0.823}, "r2SCAN": {"vacuum_step_hafnia_less_silica_eV": -1.613, "slab_gap_eV": 3.495, "highest_filled_state_shares": {"Si": 0.05, "O": 0.94, "Hf": 0.0, "Sr": 0.0, "Ba": 0.01}, "lowest_empty_state_shares": {"Si": 0.02, "O": 0.54, "Hf": 0.09, "Sr": 0.33, "Ba": 0.02}, "threshold_shift_V": -0.409, "largest_force_left_eV_per_angstrom": 0.105, "dopants": {"Ba": {"effective_coordination_number": 4.41, "oxygen_bond_angstrom": 2.625, "share_of_its_oxygens_on_Si": 1.0, "share_of_its_oxygens_on_Hf": 0.14}, "Sr": {"effective_coordination_number": 5.34, "oxygen_bond_angstrom": 2.519, "share_of_its_oxygens_on_Si": 0.39, "share_of_its_oxygens_on_Hf": 0.65}}, "Si_O_Si_bridges": 43, "oxygens_on_one_Si": 10, "O_O_bonds": 0}, "structure_from_the_learned_potentials": {"cell_angstrom": [10.5, 10.5, 29.0], "elements": "Si O Si O Si O Si Si O O O Si O Si O O O Si O O O O Si O Si O O O O Si O O O O O O Si Si Si Si Si O O O O O Si O O O O O O O O O Si O O O Si Si O O O Si O Si O O Si Si O O Hf Hf O O Hf O Hf O O O O Hf Hf O Hf O Hf O O Hf O O O O O Hf O Hf O O O O Hf O O O O Hf O O Hf O O Hf Hf O O Hf O Hf Hf O Hf O O O Hf O O O Hf O O O O O O Hf Hf O Sr O Sr O O Ba O Ba Sr Sr Sr O O Sr O O", "tags": "0101000011111101111111011001100100101110100001111000001000010100110100101212211221211221122211122111212111112212111122111222121212212212221212221111111111111111", "positions_angstrom": [[3.743, 9.258, 7.176], [5.65, 3.071, 10.797], [0.996, 9.025, 6.335], [3.068, 3.918, 10.289], [5.669, 6.847, 7.342], [3.729, 0.395, 7.39], [1.188, 6.043, 6.015], [9.689, 3.949, 5.784], [5.901, 5.429, 13.316], [9.325, 9.083, 12.477], [9.819, 6.496, 12.55], [8.715, 1.358, 9.244], [1.474, 7.489, 10.192], [1.481, 4.004, 10.832], [6.398, 7.084, 8.768], [6.28, 6.469, 15.686], [1.593, 2.4, 13.965], [8.67, 7.592, 12.352], [0.392, 4.492, 9.737], [9.141, 0.264, 10.362], [7.591, 3.634, 12.438], [3.716, 1.381, 10.574], [3.985, 4.706, 6.137], [7.539, 0.528, 12.484], [1.221, 1.602, 12.644], [5.349, 4.508, 5.211], [6.988, 3.467, 7.045], [8.393, 2.732, 10.105], [2.296, 0.404, 12.484], [10.188, 5.199, 8.45], [9.614, 4.097, 7.411], [1.087, 2.503, 11.298], [8.946, 6.193, 8.734], [3.477, 3.138, 6.375], [1.814, 7.078, 13.605], [4.702, 2.614, 8.457], [6.635, 4.026, 13.712], [6.104, 6.86, 14.159], [4.256, 2.768, 10.009], [4.295, 1.884, 7.072], [7.207, 3.557, 10.848], [2.595, 9.152, 6.027], [4.532, 5.652, 7.387], [8.241, 4.316, 5.079], [0.747, 9.041, 7.946], [1.42, 4.965, 12.144], [0.703, 5.975, 13.286], [7.909, 7.426, 10.926], [7.636, 7.444, 13.648], [8.18, 1.117, 6.04], [0.695, 7.567, 5.668], [9.844, 1.242, 8.05], [0.072, 10.287, 5.847], [0.232, 5.026, 5.198], [1.76, 10.152, 10.04], [2.716, 5.594, 5.612], [6.854, 4.629, 5.893], [5.634, 1.477, 6.26], [7.288, 1.22, 8.451], [7.625, 4.066, 15.048], [9.772, 1.103, 6.398], [8.963, 0.131, 11.979], [5.046, 8.304, 6.84], [3.22, 8.6, 8.569], [7.143, 5.041, 10.231], [7.63, 6.455, 9.645], [6.85, 6.189, 6.403], [1.7, 8.711, 9.236], [0.929, 5.877, 7.626], [10.278, 2.436, 5.6], [2.979, 10.5, 11.024], [7.044, 1.832, 6.955], [0.354, 8.265, 16.515], [3.058, 3.097, 21.909], [5.352, 1.234, 18.451], [1.809, 6.589, 23.495], [5.912, 4.844, 23.919], [4.13, 9.974, 18.288], [2.902, 9.876, 19.823], [0.663, 4.84, 23.921], [1.81, 3.091, 23.495], [0.516, 1.356, 16.349], [8.308, 3.091, 21.909], [1.438, 2.826, 18.656], [1.881, 5.745, 17.915], [9.721, 8.339, 22.391], [7.06, 3.092, 23.496], [4.066, 9.404, 11.355], [3.063, 3.248, 19.805], [0.665, 8.34, 23.915], [4.472, 8.343, 22.391], [5.587, 10.093, 22.105], [5.633, 2.841, 14.196], [8.142, 6.607, 19.77], [1.723, 4.85, 20.26], [0.665, 1.342, 23.918], [8.306, 6.594, 21.908], [9.412, 1.373, 20.162], [8.248, 1.127, 15.396], [0.118, 8.537, 18.465], [3.106, 4.845, 23.867], [0.368, 4.729, 18.808], [0.335, 6.588, 22.105], [9.311, 10.121, 18.142], [6.839, 2.712, 17.815], [4.226, 8.271, 20.278], [8.012, 10.152, 19.799], [9.444, 8.421, 20.201], [0.337, 3.092, 22.105], [3.056, 10.091, 21.907], [6.645, 10.071, 18.25], [9.722, 4.84, 22.392], [4.265, 4.866, 20.158], [4.21, 6.965, 18.041], [10.474, 1.406, 18.23], [9.74, 6.516, 18.378], [8.357, 1.345, 23.867], [1.808, 10.09, 23.492], [6.778, 2.198, 15.861], [4.128, 2.936, 18.115], [5.16, 1.139, 16.336], [9.722, 1.342, 22.391], [5.914, 1.342, 23.92], [7.058, 6.592, 23.494], [8.008, 3.115, 19.709], [3.107, 8.342, 23.866], [5.616, 8.36, 18.663], [3.106, 1.343, 23.86], [6.921, 8.375, 20.209], [8.354, 4.843, 23.864], [4.472, 4.843, 22.392], [9.483, 4.805, 20.314], [8.357, 8.342, 23.867], [8.306, 10.093, 21.91], [2.984, 6.458, 19.626], [5.586, 3.092, 22.106], [3.057, 6.592, 21.908], [5.915, 8.344, 23.918], [6.799, 1.415, 19.996], [0.333, 10.091, 22.105], [7.078, 7.037, 18.095], [4.474, 1.342, 22.389], [7.06, 10.092, 23.496], [5.586, 6.594, 22.104], [9.972, 10.032, 15.111], [10.18, 0.961, 12.833], [5.645, 5.034, 17.727], [3.924, 1.311, 20.176], [1.762, 8.108, 19.574], [3.56, 6.93, 11.535], [9.442, 3.278, 18.157], [5.342, 10.433, 13.304], [2.83, 2.145, 16.087], [2.445, 7.07, 15.922], [8.712, 6.391, 16.02], [1.276, 10.457, 18.845], [0.204, 5.279, 14.678], [9.865, 2.976, 14.704], [4.95, 7.882, 13.797], [7.061, 4.856, 19.678]]}, "structure_after_r2SCAN": {"cell_angstrom": [10.5, 10.5, 29.0], "elements": "Si O Si O Si O Si Si O O O Si O Si O O O Si O O O O Si O Si O O O O Si O O O O O O Si Si Si Si Si O O O O O Si O O O O O O O O O Si O O O Si Si O O O Si O Si O O Si Si O O Hf Hf O O Hf O Hf O O O O Hf Hf O Hf O Hf O O Hf O O O O O Hf O Hf O O O O Hf O O O O Hf O O Hf O O Hf Hf O O Hf O Hf Hf O Hf O O O Hf O O O Hf O O O O O O Hf Hf O Sr O Sr O O Ba O Ba Sr Sr Sr O O Sr O O", "tags": "0101000011111101111111011001100100101110100001111000001000010100110100101212211221211221122211122111212111112212111122111222121212212212221212221111111111111111", "positions_angstrom": [[3.743, 9.258, 7.176], [5.672, 3.089, 10.778], [0.996, 9.025, 6.335], [3.07, 3.899, 10.27], [5.669, 6.847, 7.342], [3.729, 0.395, 7.39], [1.188, 6.043, 6.015], [9.689, 3.949, 5.784], [5.867, 5.448, 13.132], [9.276, 9.079, 12.446], [9.811, 6.496, 12.429], [8.717, 1.35, 9.227], [1.429, 7.554, 10.208], [1.479, 3.957, 10.788], [6.398, 7.084, 8.768], [6.132, 6.433, 15.529], [1.5, 2.446, 13.849], [8.652, 7.581, 12.293], [0.393, 4.475, 9.713], [9.144, 0.216, 10.298], [7.618, 3.635, 12.409], [3.761, 1.388, 10.61], [3.985, 4.706, 6.137], [7.521, 0.564, 12.371], [1.183, 1.578, 12.566], [5.349, 4.508, 5.211], [6.988, 3.467, 7.045], [8.424, 2.721, 10.095], [2.277, 0.391, 12.453], [10.188, 5.199, 8.45], [9.614, 4.097, 7.411], [1.073, 2.445, 11.196], [8.946, 6.193, 8.734], [3.477, 3.138, 6.375], [1.774, 6.981, 13.558], [4.702, 2.614, 8.457], [6.554, 4.044, 13.591], [6.048, 6.863, 14.011], [4.276, 2.769, 10.01], [4.295, 1.884, 7.072], [7.232, 3.553, 10.818], [2.595, 9.152, 6.027], [4.532, 5.652, 7.387], [8.241, 4.316, 5.079], [0.747, 9.041, 7.946], [1.383, 4.903, 12.098], [0.644, 5.909, 13.211], [7.871, 7.453, 10.885], [7.624, 7.411, 13.588], [8.18, 1.117, 6.04], [0.695, 7.567, 5.668], [9.844, 1.242, 8.05], [0.072, 10.287, 5.847], [0.232, 5.026, 5.198], [1.77, 10.216, 9.978], [2.716, 5.594, 5.612], [6.854, 4.629, 5.893], [5.634, 1.477, 6.26], [7.288, 1.22, 8.451], [7.474, 4.068, 14.975], [9.772, 1.103, 6.398], [8.939, 0.113, 11.904], [5.046, 8.304, 6.84], [3.22, 8.6, 8.569], [7.168, 5.037, 10.214], [7.627, 6.453, 9.627], [6.85, 6.189, 6.403], [1.7, 8.746, 9.232], [0.929, 5.877, 7.626], [10.278, 2.436, 5.6], [2.975, 10.512, 10.99], [7.044, 1.832, 6.955], [0.211, 8.213, 16.346], [2.877, 3.042, 21.683], [5.187, 1.175, 18.252], [1.628, 6.534, 23.269], [5.731, 4.788, 23.693], [3.962, 9.917, 18.057], [2.742, 9.819, 19.599], [0.481, 4.784, 23.696], [1.628, 3.036, 23.269], [0.338, 1.269, 16.138], [8.126, 3.035, 21.684], [1.28, 2.767, 18.43], [1.753, 5.675, 17.71], [9.54, 8.284, 22.165], [6.878, 3.036, 23.27], [4.034, 9.386, 11.283], [2.898, 3.198, 19.583], [0.484, 8.284, 23.69], [4.29, 8.288, 22.165], [5.405, 10.038, 21.88], [5.518, 2.865, 13.998], [7.99, 6.549, 19.556], [1.555, 4.798, 20.049], [0.483, 1.286, 23.692], [8.125, 6.539, 21.683], [9.242, 1.324, 19.933], [8.056, 1.118, 15.249], [-0.038, 8.506, 18.279], [2.924, 4.789, 23.642], [0.212, 4.67, 18.595], [0.154, 6.532, 21.88], [9.141, 10.072, 17.91], [6.68, 2.661, 17.645], [4.064, 8.222, 20.056], [7.846, 10.104, 19.576], [9.277, 8.381, 19.988], [0.156, 3.036, 21.879], [2.875, 10.035, 21.682], [6.486, 10.021, 18.021], [9.541, 4.784, 22.166], [4.102, 4.812, 19.934], [4.067, 6.916, 17.838], [10.307, 1.361, 18.013], [9.608, 6.47, 18.197], [8.175, 1.29, 23.641], [1.627, 10.034, 23.267], [6.597, 2.19, 15.694], [3.977, 2.891, 17.906], [4.994, 1.101, 16.125], [9.541, 1.287, 22.166], [5.733, 1.286, 23.695], [6.877, 6.537, 23.268], [7.842, 3.062, 19.489], [2.925, 8.286, 23.64], [5.472, 8.308, 18.45], [2.925, 1.288, 23.635], [6.754, 8.329, 19.998], [8.172, 4.787, 23.638], [4.29, 4.787, 22.166], [9.317, 4.735, 20.09], [8.176, 8.287, 23.642], [8.125, 10.038, 21.684], [2.826, 6.4, 19.415], [5.404, 3.037, 21.881], [2.876, 6.537, 21.683], [5.734, 8.289, 23.692], [6.627, 1.349, 19.793], [0.152, 10.035, 21.88], [6.944, 6.988, 17.895], [4.293, 1.286, 22.164], [6.879, 10.036, 23.27], [5.404, 6.538, 21.878], [9.703, 9.949, 15.022], [10.151, 0.93, 12.754], [5.488, 4.982, 17.518], [3.759, 1.255, 19.951], [1.615, 8.057, 19.344], [3.512, 6.91, 11.492], [9.281, 3.23, 17.926], [5.317, 10.454, 13.194], [2.645, 2.089, 15.928], [2.368, 7.122, 15.836], [8.599, 6.317, 15.872], [1.103, 10.412, 18.654], [0.045, 5.203, 14.547], [9.688, 2.918, 14.479], [4.938, 7.913, 13.618], [6.9, 4.804, 19.463]]}, "run_times": ["melt and quench of 2 cells with the learned potential PET-MAD, 64 runs (160 atoms): 2,636 to 7,212 s each on 4 vCPUs (AMD EPYC, Intel Xeon).", "r²SCAN relaxation, 127 runs (160 atoms): 93 to 1,221 s each on 16 vCPUs (AMD EPYC, Intel Xeon).", "HSE06 single point, 4 runs (160 atoms): 686 to 1,504 s each on 16 vCPUs (AMD EPYC, Intel Xeon)."]}